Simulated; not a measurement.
{"formula": "Rb2KIrBr6", "space_group": "Fm-3m", "property": "effective masses", "method": {"name": "r²SCAN+rVV10 without spin–orbit coupling or phonons, as the bare bands' conductivity masses, averaged over each edge's carriers at 300 K", "program": "The DFT code and BoltzTraP2 26.3.1", "known_error": "We have no test on the edges of a gap that may lie between d levels, whose masses depend strongly on the functional."}, "notes": ["The distance to the next band is the least at one k-point, among the states within 0.1 eV of the edge.", "Spin–orbit coupling on its heavy atoms can change the masses markedly.", "Spin–orbit coupling splits a degenerate valence top, and in our tests on nine cubic crystals made the holes' density-of-states mass 1.8 times lighter.", "The remaining notes are on the crystal's structure and ground state.", "In our tests on compounds of Rh, Ir, Pd, Pt or Au with oxygen or a halogen, the gap in r²SCAN+rVV10 was typically 30 to 50% narrower than HSE06's, which may itself be too wide.", "With spin–orbit coupling a gap in r²SCAN+rVV10 is usually too narrow, so it needn't be nearer the real one than the gap without."], "structure": {"cell": {"a": 10.989}, "sites": [["Rb", "8c", 0.25, 0.25, 0.25], ["K", "4a", 0, 0, 0], ["Ir", "4b", 0.5, 0.5, 0.5], ["Br", "24e", 0.274, 0, 0]], "relaxed_in": "r²SCAN+rVV10", "starting_structure": "a calculated one from the Open Quantum Materials Database"}, "values": {"electron_mass_mₑ": 0.72, "electron_density_of_states_mass_mₑ": 1.5, "effective_density_of_conduction_states_at_300_K_per_cm3": 4.4e+19, "conduction_bottom_at": "X", "distance_to_the_next_conduction_band_eV": 0.45, "hole_mass_mₑ": 2.7, "hole_density_of_states_mass_mₑ": 11, "effective_density_of_valence_states_at_300_K_per_cm3": 9.4e+20, "valence_top_at": "X", "distance_to_the_next_valence_band_eV": 0.0}, "ground_state": {"method": "r²SCAN+rVV10", "program": "dft", "energy_above_hull_meV_per_atom": 47, "magnetic_order": "none"}, "notes_on_the_results": {"notes": ["Two bands meet at the valence top, to within 5 meV."]}, "run_times": {"this_property": ["r²SCAN+rVV10 single point with band energies, 3 runs (10 atoms, 3×3×3 k-mesh): from 9 s (bands at 16 k-points) to 11 s (bands at 17 k-points) on 4 vCPUs (Intel Xeon), summing to 30 s.", "r²SCAN+rVV10 single point with band energies, 4 runs (10 atoms, 3×3×3 k-mesh): from 7 s (bands at 73 k-points) to 21 s (bands at 320 k-points) on 16 vCPUs (Intel Xeon), summing to 50 s.", "BoltzTraP2, band interpolation and Boltzmann transport (10 atoms, 4 bands, 220 irreducible k-points): 10 s on 4 vCPUs (Intel Xeon).", "Together these used 16 vCPU-minutes."]}}